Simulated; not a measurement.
{"material": "I4₁/amd YSi₂(001) on Fm-3m PtSn₂(111)", "family": "joints between two conductors", "design": {"substrate": "PtSn2", "film": "YSi2", "fit": 1}, "method": "One abrupt interface between two stoichiometric slabs in vacuum, at 0 K, with the film strained to the substrate. Indices are on the axes of each space group's standard setting. Each crystal was relaxed beforehand in r²SCAN+rVV10 in VASP. The learned potential PET-MAD ranked its faces and endings, and with D3 chose the arrangement, and but for magnetic metals and some other magnets set the film's thinning and inner displacements and each slab's far face, which DFT holds as they are. r²SCAN+rVV10 in our DFT code (PAW, 480 eV, dipole correction) relaxed up to 6 Å on each side of the interface, and the same atoms of each slab alone, for up to three pairs of endings. The values are those of the pair with the highest work of separation less the cost of its two cuts, which is the potential's less what the bare slabs gain in DFT.", "check_against_measurements": {"summary": "The works were compared with published values for 30 pairs. The 6 pairs of solid elements, whose values rest on estimated surface energies, were 0.27 J/m² off (root mean square), but the 24 of a metal on a carbide, nitride or boride, mostly measured as liquid drops and then raised by 28% (the median by which the solid metals' calculated surface energies exceed their liquids' measured surface tensions), were 1.3 J/m² too high on average, and their differences hardly beat predicting none (1.15 against 1.26 J/m²). The work functions of 41 faces, nearly all of elements, were 0.31 eV off, and 0.11 eV too low on average. Works between other compounds, and the distance, are unchecked. About a fifth of the library was added after this comparison: most of its magnets, ordered alloys and semimetals, every crystal of over 24 atoms, and those with Pr, Nd or a noble gas.", "properties": {"work of separation": {"bar": "missed, with an error in a change of 1.18 J/m², against a bar of 0.45 and 1.44 for predicting no change", "least_change_taken_as_resolved": "1.45 J/m²"}, "contact potential": {"bar": "missed, with an error in a change of 0.41 eV, against a bar of 0.30 and 0.82 for predicting no change", "least_change_taken_as_resolved": "0.45 eV"}}}, "warnings": ["Nothing tests whether the two crystals would react, or whether this interface could be grown. Other faces, endings or oxygen contents can give very different values."], "substrate": {"formula": "PtSn2", "space_group": "Fm-3m", "lattice_lengths_A": [6.455, 6.455, 6.455], "face": "(111)", "cells_in_the_ending": 1, "outer_planes_before_relaxing": "Sn, Pt at 0.9 Å, Sn at 1.9 Å", "bare_work_function_eV": 4.34}, "film": {"formula": "YSi2", "space_group": "I4_1/amd", "lattice_lengths_A": [3.953, 3.953, 14.593], "face": "(001)", "cells_in_the_ending": 1, "outer_planes_before_relaxing": "Si, Y at 1.2 Å, Si at 2.4 Å", "note": "The lattice lengths are the unstrained crystal's, and the bare levels the strained film's.", "bare_work_function_eV": 4.55}, "fit": "6 cells of YSi₂(001) on 5 of PtSn₂(111), with [100] along [1-21], in 90.2 Å² and 132 atoms; the film is strained by +0.0% and −3.8% in the plane and +2.7% along its normal", "values": {"work_of_separation_J_per_m2": 1.29, "shortest_distance_across_A": 2.5, "contact_potential_eV": 0.21}, "standard_errors": {}, "definitions": {"work_of_separation_J_per_m2": "The energy to part the interface into two relaxed slabs, with the film still strained.", "shortest_distance_across_A": "The shortest distance between an atom of the substrate and one of the film.", "contact_potential_eV": "The film's work function less the substrate's, on the bare faces that join."}, "search": ["the learned potential PET-MAD, with D3's dispersion, relaxed 32 placings, and has a work of separation of 1.37 J/m² for this one", "PtSn₂ ends, before relaxing and in one cell of its face, in Sn, Pt at 0.9 Å, Sn at 1.9 Å", "YSi₂ ends, before relaxing and in one cell of its face, in Si, Y at 1.2 Å, Si at 2.4 Å"], "other_endings": [], "bonding": "shortest distance across 2.50 Å (Si–Pt, the film's atom first); contacts within 1.17 times their covalent radii and 0.7 Å of both atoms' shortest: Si–Pt 3.3 per nm² at 2.50–2.57 Å, Si–Sn 6.7 per nm² at 2.70–2.83 Å, Y–Sn 6.7 per nm² at 3.10–3.34 Å", "structure": {"cell_A": [[0.0, 7.906, 0.0], [-11.411, -3.953, 0.0], [0.0, 0.0, 43.2]], "symbols": "Sn Pt Sn Sn Pt Sn Sn Pt Sn Sn Pt Sn Sn Pt Sn Sn Pt Sn Sn Pt Sn Sn Pt Sn Sn Pt Sn Sn Pt Sn Sn Pt Sn Sn Pt Sn Sn Pt Sn Sn Pt Sn Sn Pt Sn Sn Pt Sn Sn Pt Sn Sn Pt Sn Sn Pt Sn Sn Pt Sn Si Y Si Si Y Si Si Y Si Si Y Si Si Y Si Si Y Si Si Y Si Si Y Si Si Y Si Si Y Si Si Y Si Si Y Si Si Y Si Si Y Si Si Y Si Si Y Si Si Y Si Si Y Si Si Y Si Si Y Si Si Y Si Si Y Si Si Y Si Si Y Si", "substrate_atoms": 60, "positions_from_the_learned_potential_A": [[-9.13, 2.62, 7.52], [-9.13, -0.01, 8.62], [-6.84, 1.31, 9.4], [-9.13, -0.0, 11.33], [-6.85, 1.32, 12.25], [-9.13, 2.64, 13.18], [-6.85, 1.32, 15.04], [-9.14, 2.62, 15.98], [-9.13, -0.0, 16.94], [-9.15, 2.6, 18.81], [-9.1, -0.0, 19.78], [-6.76, 1.44, 20.67], [-4.57, 2.62, 7.52], [-4.56, -0.01, 8.62], [-2.28, 1.31, 9.4], [-4.56, -0.0, 11.33], [-2.28, 1.32, 12.25], [-4.56, 2.64, 13.18], [-2.28, 1.32, 15.04], [-4.57, 2.63, 15.93], [-4.57, -0.01, 16.86], [-4.56, 2.63, 18.68], [-4.56, 0.01, 19.6], [-2.36, 1.44, 20.67], [-6.85, -1.33, 7.52], [-6.85, 3.94, 8.62], [-4.56, 5.26, 9.4], [-6.85, 3.95, 11.33], [-4.56, 5.27, 12.25], [-6.85, -1.32, 13.18], [-4.56, 5.27, 15.04], [-6.86, -1.31, 15.97], [-6.86, 3.96, 16.84], [-6.85, -1.28, 18.8], [-6.84, 4.0, 19.56], [-4.56, 5.06, 20.69], [-0.0, 2.62, 7.52], [-11.41, 3.94, 8.62], [-9.13, -2.64, 9.4], [-0.0, 7.9, 11.33], [-9.13, -2.64, 12.25], [0.0, 2.64, 13.18], [-9.13, -2.64, 15.04], [-11.4, -1.33, 15.98], [-11.41, 3.95, 16.94], [-11.38, -1.35, 18.81], [-0.03, -0.0, 19.75], [-9.05, -2.81, 20.75], [-2.28, 6.58, 7.52], [-2.28, 3.94, 8.62], [-11.41, 1.31, 9.4], [-2.28, 3.95, 11.33], [0.0, 5.27, 12.25], [-2.28, 6.59, 13.18], [0.0, 5.27, 15.04], [-2.27, 6.6, 15.96], [-2.26, 3.96, 16.84], [-2.27, 6.62, 18.79], [-2.29, 4.01, 19.56], [-0.09, 5.09, 20.75], [-6.43, 3.07, 35.68], [-4.52, 5.05, 34.58], [-6.43, 3.07, 33.38], [-6.43, 5.05, 32.12], [-4.53, 3.07, 30.9], [-6.43, 5.05, 29.78], [-4.53, 5.05, 28.42], [-6.42, 3.07, 27.3], [-4.53, 5.12, 26.02], [-4.53, 3.12, 24.86], [-6.45, 5.11, 23.42], [-8.43, -0.6, 22.17], [-6.43, -0.89, 35.68], [-4.52, 1.09, 34.58], [-6.43, -0.88, 33.38], [-6.43, 1.09, 32.12], [-4.53, -0.88, 30.9], [-6.43, 1.1, 29.78], [-4.53, 1.1, 28.42], [-6.42, -0.88, 27.29], [-4.53, 1.04, 26.04], [-4.53, -0.91, 24.59], [-6.44, 1.11, 23.75], [-8.36, 3.02, 22.6], [-10.23, 3.07, 35.68], [-8.33, -2.86, 34.58], [-10.23, 3.07, 33.38], [-10.23, -2.86, 32.12], [-8.33, 3.07, 30.9], [-10.23, -2.86, 29.78], [-8.33, -2.86, 28.42], [-10.23, 3.07, 27.28], [-8.28, -2.79, 26.06], [-8.29, 3.1, 24.9], [-10.22, -2.84, 23.76], [-0.69, 3.0, 22.61], [-10.23, -0.89, 35.68], [-8.33, 1.09, 34.58], [-10.23, -0.88, 33.38], [-10.23, 1.09, 32.12], [-8.33, -0.88, 30.9], [-10.23, 1.1, 29.78], [-8.33, 1.1, 28.42], [-10.24, -0.88, 27.28], [-8.34, 1.05, 26.06], [-8.33, -0.88, 24.67], [-10.25, 1.12, 23.74], [-0.65, 7.33, 22.15], [-2.62, -0.89, 35.68], [-0.72, 1.09, 34.58], [-2.62, -0.88, 33.38], [-2.62, 1.09, 32.12], [-0.72, 7.03, 30.9], [-2.63, 1.1, 29.78], [-0.72, 1.1, 28.42], [-2.64, -0.88, 27.29], [-0.72, 1.05, 26.06], [-0.74, 7.02, 24.67], [-2.62, 1.11, 23.75], [-4.53, 2.93, 22.56], [-2.62, 3.07, 35.68], [-0.72, 5.05, 34.58], [-2.62, 3.07, 33.38], [-2.62, 5.05, 32.12], [-0.72, 3.07, 30.9], [-2.63, 5.05, 29.78], [-0.72, 5.05, 28.42], [-2.64, 3.08, 27.3], [-0.77, 5.11, 26.06], [-0.77, 3.1, 24.91], [-2.61, 5.11, 23.41], [-4.54, -0.5, 22.04]], "relaxed_positions_A": [[-9.13, 2.62, 7.52], [-9.13, -0.01, 8.62], [-6.84, 1.31, 9.4], [-9.13, -0.0, 11.33], [-6.85, 1.32, 12.25], [-9.13, 2.64, 13.18], [-6.85, 1.32, 15.04], [-9.13, 2.62, 15.98], [-9.13, -0.02, 16.96], [-9.15, 2.59, 18.82], [-9.09, -0.03, 19.75], [-6.76, 1.4, 20.71], [-4.57, 2.62, 7.52], [-4.56, -0.01, 8.62], [-2.28, 1.31, 9.4], [-4.56, -0.0, 11.33], [-2.28, 1.32, 12.25], [-4.56, 2.64, 13.18], [-2.28, 1.32, 15.04], [-4.55, 2.63, 15.93], [-4.56, -0.03, 16.87], [-4.55, 2.62, 18.7], [-4.56, -0.01, 19.59], [-2.35, 1.41, 20.71], [-6.85, -1.33, 7.52], [-6.85, 3.94, 8.62], [-4.56, 5.26, 9.4], [-6.85, 3.95, 11.33], [-4.56, 5.27, 12.25], [-6.85, -1.32, 13.18], [-4.56, 5.27, 15.04], [-6.86, -1.32, 15.96], [-6.85, 3.95, 16.87], [-6.84, -1.3, 18.79], [-6.83, 4.0, 19.56], [-4.55, 5.02, 20.75], [-0.0, 2.62, 7.52], [-11.41, 3.94, 8.62], [-9.13, -2.64, 9.4], [-0.0, 7.9, 11.33], [-9.13, -2.64, 12.25], [0.0, 2.64, 13.18], [-9.13, -2.64, 15.04], [-11.4, -1.34, 15.97], [-11.39, 3.94, 16.97], [-11.39, -1.36, 18.82], [-0.02, -0.03, 19.76], [-9.04, -2.84, 20.78], [-2.28, 6.58, 7.52], [-2.28, 3.94, 8.62], [-11.41, 1.31, 9.4], [-2.28, 3.95, 11.33], [0.0, 5.27, 12.25], [-2.28, 6.59, 13.18], [0.0, 5.27, 15.04], [-2.26, 6.59, 15.96], [-2.25, 3.95, 16.87], [-2.28, 6.61, 18.8], [-2.28, 4.01, 19.55], [-0.06, 5.07, 20.79], [-6.43, 3.09, 35.76], [-4.53, 5.07, 34.66], [-6.43, 3.09, 33.46], [-6.43, 5.07, 32.2], [-4.53, 3.1, 30.98], [-6.44, 5.07, 29.87], [-4.53, 5.07, 28.5], [-6.43, 3.09, 27.31], [-4.54, 5.15, 26.02], [-4.54, 3.11, 24.85], [-6.48, 5.09, 23.46], [-8.43, -0.58, 22.16], [-6.43, -0.86, 35.76], [-4.53, 1.12, 34.66], [-6.43, -0.86, 33.46], [-6.43, 1.12, 32.2], [-4.53, -0.86, 30.98], [-6.44, 1.12, 29.87], [-4.53, 1.12, 28.5], [-6.43, -0.85, 27.37], [-4.54, 1.02, 26.05], [-4.55, -0.9, 24.5], [-6.46, 1.12, 23.8], [-8.42, 2.97, 22.58], [-10.24, 3.09, 35.76], [-8.33, -2.84, 34.66], [-10.24, 3.09, 33.46], [-10.24, -2.83, 32.2], [-8.34, 3.1, 30.98], [-10.24, -2.83, 29.87], [-8.34, -2.83, 28.5], [-10.25, 3.09, 27.35], [-8.3, -2.78, 26.09], [-8.3, 3.1, 24.89], [-10.24, -2.84, 23.79], [-0.68, 2.98, 22.59], [-10.24, -0.86, 35.76], [-8.33, 1.12, 34.66], [-10.24, -0.86, 33.46], [-10.24, 1.12, 32.2], [-8.34, -0.86, 30.98], [-10.24, 1.12, 29.87], [-8.34, 1.12, 28.5], [-10.24, -0.87, 27.35], [-8.34, 1.05, 26.1], [-8.34, -0.88, 24.65], [-10.26, 1.11, 23.81], [-0.69, 7.31, 22.17], [-2.63, -0.86, 35.76], [-0.73, 1.12, 34.66], [-2.63, -0.86, 33.46], [-2.63, 1.12, 32.2], [-0.73, 7.05, 30.98], [-2.63, 1.12, 29.87], [-0.73, 1.12, 28.5], [-2.65, -0.85, 27.36], [-0.74, 1.05, 26.1], [-0.75, 7.03, 24.64], [-2.63, 1.12, 23.79], [-4.55, 2.9, 22.55], [-2.63, 3.09, 35.76], [-0.73, 5.07, 34.66], [-2.63, 3.09, 33.46], [-2.63, 5.07, 32.2], [-0.73, 3.1, 30.98], [-2.63, 5.07, 29.87], [-0.73, 5.07, 28.5], [-2.65, 3.09, 27.31], [-0.78, 5.13, 26.1], [-0.78, 3.1, 24.9], [-2.6, 5.09, 23.46], [-4.56, -0.51, 22.04]], "largest_force_eV_per_A": 0.02}, "run_times": ["structure search with the learned potential PET-MAD and D3 (132 atoms): 167 s on 16 vCPUs (AMD EPYC).", "r²SCAN+rVV10 relaxation of a slab in our DFT code, 3 runs (60 to 132 atoms): 53 to 207 s each on 16 vCPUs (AMD EPYC).", "r²SCAN+rVV10 single point of a slab in our DFT code, 3 runs (60 to 132 atoms): 106 to 505 s each on 16 vCPUs (AMD EPYC, Intel Xeon)."]}